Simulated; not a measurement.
{"formula": "ZnB9N", "space_group": "R-3m", "property": "relaxed structure and formation energy", "method": {"name": "r²SCAN", "program": "dft", "known_error": "On alloys and other crystals with few anions or none in our tests, it missed measured formation enthalpies by 0.05 eV per atom and volumes by 1.5% on average. Its competing phases and elements may have used one too. Put on one zero, their energies agreed within 0.13 meV per atom in nine of ten, but about one magnetic run in fifty ended in another state."}, "notes": ["A learned potential took the relaxation's first steps, and DFT finished it. No distortion of lower symmetry was looked for, except any that an order of spins or orbitals brings, so the crystal may be unstable against one.", "The hull is built from a list of measured and predicted phases of these elements, in the same method. Most of those were relaxed by a learned potential and then loosely by DFT, which in a few left the potential's cell as it was.", "A label such as B1 counts that element's sites, in the structure's order.", "The formation energy is relative to hcp Zn, α-rhombohedral B and N₂ molecules.", "Our list of phases has no other structure of this formula, so none was compared."], "structure": {"cell": {"a": 5.459, "c": 19.951}, "sites": [["Zn", "6c", 0, 0, 0.1938], ["B", "18h", 0.1077, 0.8923, 0.536], ["B", "18h", 0.1085, 0.8915, 0.067], ["B", "18h", 0.1564, 0.8436, 0.6834], ["N", "6c", 0, 0, 0.2972]], "relaxed_in": "r²SCAN", "before_relaxation": {"source": "a guess, made by putting other elements into another crystal's structure, and relaxing or resizing it with learned potentials", "space_group": "R-3m", "cell": {"a": 5.419, "c": 19.974}, "sites": [["Zn", "6c", 0, 0, 0.1937], ["B", "18h", 0.108, 0.892, 0.5355], ["B", "18h", 0.1092, 0.8908, 0.0674], ["B", "18h", 0.1565, 0.8435, 0.6833], ["N", "6c", 0, 0, 0.2973]]}}, "values": {"formation_energy_eV_per_atom": -0.25, "energy_above_hull_meV_per_atom": 1, "cohesive_energy_eV_per_atom": 5.88, "band_gap_eV": 0.76, "gap_is_direct": false, "least_direct_gap_eV": 1.57, "density_g_per_cm3": 3.42, "volume_Å3_per_atom": 7.8, "magnetic_order": "none", "dimensions_of_bonding": 3, "is_polar": false, "nearest_neighbours_Å": {"B–N": 1.53, "B–B": 1.69, "Zn–N": 2.06}, "neighbours": {"Zn": "1 N at 2.06 Å and 3 B at 2.48 Å [ZnNB₃, with angles of 96 and 121°; 9 more B at 2.73 to 2.79 Å]", "B1": "5 B (1 at 1.69 and 4 at 1.76 Å) and 1 Zn at 2.48 Å", "B2": "6 B at 1.69 to 1.79 Å", "B3": "1 N at 1.53 Å and 5 B (2 at 1.77, 1 at 1.79 and 2 at 1.80 Å)", "N": "3 B at 1.53 Å and 1 Zn at 2.06 Å"}, "shortest_distances_of_other_pairs_Å": {"Zn–Zn": 3.33}, "lowest_mixture_of_other_formulas": [{"formula": "B", "share_of_atoms": 0.727}, {"formula": "BN", "space_group": "P6_3/mmc", "share_of_atoms": 0.182, "formation_energy_eV_per_atom": -1.379, "structure_is_from": "the Materials Project"}, {"formula": "Zn", "share_of_atoms": 0.091}], "energy_above_that_mixture_meV_per_atom": 1}, "notes_on_the_results": {"notes": ["The relaxed crystal is itself among the listed phases, one built by analogy with a form of MgB₉N.", "No moments survive from a start with parallel spins.", "The band gap is indirect, from the zone-boundary point k = (0, 0, 1.5) to the zone-boundary point k = (0.5, 0, 0.5). The least direct gap lies at the zone-boundary point k = (0.5, 0, 0.5). Here k is in the reciprocal axes of the conventional cell.", "At its size, the gap in r²SCAN is typically 20 to 40% too narrow, by our tests, and can be under half the real one."]}, "run_times": {"relaxation_and_ground_state": ["The learned potential PET-MAD, first guess at the structure, which DFT may not use (22 atoms): 15 s on 4 vCPUs (AMD EPYC).", "r²SCAN single point, 2 runs (22 atoms): 10 s (108 k-points, spin-polarised) and 11 s (245 k-points) on 4 vCPUs (AMD EPYC).", "r²SCAN relaxation (22 atoms, 108 k-points, 7 steps): 6 s on 16 vCPUs (AMD EPYC).", "r²SCAN single point with band energies (22 atoms, 108 k-points, bands at 51 k-points): 5 s on 16 vCPUs (AMD EPYC).", "r²SCAN single point with band energies, 2 runs (22 atoms, 108 k-points): 7 s (bands at 11 k-points) and 10 s (bands at 27 k-points) on 4 vCPUs (AMD EPYC).", "Together these used 6.5 vCPU-minutes."]}}